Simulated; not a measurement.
{"formula": "SmCu4Ag", "space_group": "F-43m", "property": "surface energy and work function", "of": {"face": "(1 0 0)", "terminations": ["2 Cu, with Sm at 0.88 Å beneath it as cut", "Ag, with 2 Cu at 0.90 Å beneath it as cut"]}, "method": {"name": "r²SCAN on a slab", "program": "our DFT code", "known_error": "In our r²SCAN tests, work functions were 0.2 eV too low on average and up to 0.7 (37 faces of 16 crystals), and five elements' mean surface energies within 21% of measurement; compounds' are untested."}, "notes": ["The surface stress is rough: in our test on one face of a metal, it went from 0.8 to 1.9 N/m with the mesh and the thickness.", "The cut breaks 23.6 Cu–Ag (2.96 Å), 15.7 Cu–Cu (2.55 Å), 15.7 Sm–Cu (2.96 Å) and 7.9 Sm–Ag (3.09 Å) bonds per nm², for the two new faces together.", "The slab's two sides differ, so its energy and stress are their means, and any pair of numbers is in the order of the terminations.", "The slab is bare and stoichiometric. A learned potential (PET-OMat) chose its cut and starting positions, from which r²SCAN relaxed it, with its middle held. A reconstruction may have been missed, and no other thickness was tried.", "The remaining notes are on the crystal's structure and ground state.", "Sm is calculated as trivalent, with its 4f electrons held in the core, so their moment and levels are left out. Its PAW file is pslibrary's, regenerated with an added f projector that was set by agreement with VASP."], "values": {"mean_surface_energy_J_per_m2": 1.45, "work_function_eV": [4.17, 4.25], "mean_tensile_surface_stress_averaged_over_directions_N_per_m": 0.8, "outer_atoms_move_out_from_slab_middle_A": [{"Cu": -0.14}, {"Ag": -0.21}]}, "structure": {"cell": {"a": 7.137}, "sites": [["Sm", "4a", 0, 0, 0], ["Cu", "16e", 0.6234, 0.6234, 0.6234], ["Ag", "4c", 0.25, 0.25, 0.25]], "relaxed_in": "r²SCAN", "starting_structure": "a calculated one from the Materials Project", "slab": {"atoms": 24, "thickness_A": 14.3, "surface_cell": {"a": 5.05, "b": 5.05, "gamma": 90.0}}}, "ground_state": {"method": "r²SCAN", "program": "our DFT code", "energy_above_hull_meV_per_atom": 0, "magnetic_order_without_4f_moments": "none"}, "notes_on_the_results": {"notes": ["Another cut of this face gives 1.46 J/m², as the mean of its two sides.", "Another cut of this face gives 1.43 J/m²."]}, "run_times": {"this_property": ["The learned potential PET-OMat, first guess at the structure, which DFT may not use (6 atoms): 10 s on 4 vCPUs (AMD EPYC).", "The learned potential PET-OMat, screening and relaxations of candidate slabs, 3 runs (at most 112 atoms): from 57 s (1 face) to 2.6 min (7 faces) on 16 vCPUs (AMD EPYC), summing to 4.5 min.", "Our DFT code, r²SCAN relaxation in a fixed cell, 3 runs (cell with vacuum, 4 steps): from 23 s (24 atoms, 64 k-points) to 62 s (30 atoms, 48 k-points) on 16 vCPUs (AMD EPYC), summing to 2.0 min.", "Our DFT code, r²SCAN relaxation in a fixed cell (48 atoms, 32 k-points, cell with vacuum, 4 steps): 6 s on one H100 GPU.", "Our DFT code, r²SCAN single point, 5 runs: from 53 s (6 atoms, 1,936 k-points) to 3.4 min (48 atoms, 66 k-points, cell with vacuum) on 4 vCPUs, summing to 10 min.", "Our DFT code, r²SCAN single point, 2 runs: 58 s (12 atoms, 1,254 k-points) and 97 s (30 atoms, 88 k-points, cell with vacuum) on 16 vCPUs (AMD EPYC).", "Our DFT code, r²SCAN relaxation in a fixed cell, 4 runs (cell with vacuum, 4 steps): from 41 s (48 atoms, 36 k-points) to 2.5 min (60 atoms, 24 k-points) on 16 vCPUs (AMD EPYC), summing to 5.0 min.", "Our DFT code, r²SCAN single point, 6 runs: from 41 s (12 atoms, 1,216 k-points) to 3.2 min (60 atoms, 48 k-points, cell with vacuum) on 16 vCPUs (AMD EPYC), summing to 8.3 min.", "Our DFT code, r²SCAN single point (6 atoms, 2,299 k-points): 92 s on 4 vCPUs (AMD EPYC).", "Together these used 6.8 vCPU-hours and 6 s of an H100.", "These runs were for 8 cuts of its faces together."]}}